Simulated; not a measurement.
{"formula": "Ba4Ag4Si2Te9", "space_group": "Pbam", "property": "dielectric response", "method": {"name": "r²SCAN perturbation theory for the field, and r²SCAN+rVV10 finite displacements for the vibrations, at 0 K", "program": "dft", "known_error": "In our tests against measurements, in r²SCAN, electronic permittivities over 5, in transition metals' compounds, were typically 16% too high (12 crystals), and static ones under 20 in those compounds were 13% off (10, mostly measured at room temperature)."}, "notes": ["In our tests on crystals that have gaps under 1.5 eV and no Pb or Bi, the electronic permittivity was up to 40% off.", "The indices and the reflectance, at normal incidence, hold well below the gap and above the vibrations, and the polarisability is by Clausius and Mossotti's relation. A single permittivity is a mean over directions, and the single index and the reflectance follow from the mean electronic permittivity. The principal indices are listed lowest first, and the birefringence is their spread.", "Tensors have x along a and y in the plane of a and b, and a Born tensor is that of the atom at its site's listed position, with a row for each direction of the field. An element's sites are numbered in the structure's order.", "The listed frequencies are harmonic, at Γ and transverse, with each degenerate set given once. Stability away from Γ wasn't calculated.", "The values leave out spin–orbit coupling.", "The remaining notes are on the crystal's structure and ground state.", "r²SCAN+rVV10 puts Cu's and Ag's filled d levels too high, so such a compound's gap is typically 0.6 to 1.1 eV too narrow, and can close."], "caution": "Some of these results are doubtful; see the notes after them.", "structure": {"cell": {"a": 8.658, "b": 13.598, "c": 10.249}, "sites": [["Ag", "4e", 0, 0, 0.1386], ["Ag", "4g", 0.2333, 0.1212, 0], ["Ba", "8i", 0.1186, 0.3246, 0.2407], ["Si", "4h", 0.078, 0.07, 0.5], ["Te", "2c", 0, 0.5, 0], ["Te", "4g", 0.0835, 0.8129, 0], ["Te", "4h", 0.0979, 0.785, 0.5], ["Te", "8i", 0.2448, 0.0632, 0.298]], "relaxed_in": "r²SCAN+rVV10", "starting_structure": "a calculated one from the Open Quantum Materials Database"}, "values": {"static_permittivity": 14.6, "electronic_permittivity": 8.92, "ionic_permittivity": 5.7, "refractive_index": 2.99, "principal_refractive_indices": [2.899, 3.007, 3.052], "birefringence": 0.153, "reflectance_below_the_gap": 0.248, "electronic_polarisability_Å3_per_formula_unit": 104, "static_permittivity_tensor": [[13.3, 0, 0], [0, 15.9, 0], [0, 0, 14.6]], "electronic_permittivity_tensor": [[8.4, 0, 0], [0, 9.04, 0], [0, 0, 9.31]], "born_charges_e": [{"site": "Ag1", "mean": 0.99, "tensor": [[0.7, 0.02, 0], [0.05, 1.42, 0], [0, 0, 0.86]]}, {"site": "Ag2", "mean": 1.44, "tensor": [[1.64, -0.06, 0], [-0.1, 1.44, 0], [0, 0, 1.24]]}, {"site": "Ba", "mean": 2.69, "tensor": [[2.75, 0.02, -0.06], [0.35, 2.69, -0.26], [0.01, -0.16, 2.63]]}, {"site": "Si", "mean": 1.7, "tensor": [[1.62, -0.23, 0], [-0.27, 1.35, 0], [0, 0, 2.14]]}, {"site": "Te1", "mean": -2.88, "tensor": [[-2.58, -0.25, 0], [-0.55, -2.93, 0], [0, 0, -3.13]]}, {"site": "Te2", "mean": -2.56, "tensor": [[-2.47, 0.25, 0], [0.35, -2.87, 0], [0, 0, -2.34]]}, {"site": "Te3", "mean": -1.83, "tensor": [[-1.97, 0.01, 0], [0.13, -1.68, 0], [0, 0, -1.84]]}, {"site": "Te4", "mean": -1.85, "tensor": [[-1.87, -0.23, 0], [-0.02, -1.79, 0.19], [0.3, 0.02, -1.89]]}], "infrared_active_frequencies_cm-1": [36, 38, 40, 41, 45, 47, 51, 53, 54, 56, 61, 61, 62, 66, 68, 73, 75, 78, 79, 82, 83, 86, 87, 92, 92, 93, 95, 96, 101, 101, 104, 110, 114, 117, 119, 120, 137, 138, 144, 146, 230, 234, 347, 370, 371], "permittivity_that_each_adds": [0.41, 0.01, 0.13, 0.09, 0.03, 0.02, 0.04, 0.03, 0.04, 0.01, 0.1, 0.03, 0.02, 0.04, 0.15, 0.03, 0.28, 0.09, 0.27, 0.48, 0.03, 0.12, 0.06, 0.07, 0.67, 0.14, 0.02, 0.02, 0.22, 0.38, 0.88, 0.04, 0.08, 0.0, 0.02, 0.12, 0.0, 0.18, 0.07, 0.04, 0.04, 0.04, 0.09, 0.02, 0.04], "other_optical_frequencies_cm-1": [31, 31, 36, 41, 43, 44, 48, 51, 52, 53, 53, 54, 56, 56, 58, 60, 61, 62, 63, 64, 67, 68, 70, 76, 76, 79, 79, 84, 84, 85, 87, 87, 90, 91, 91, 94, 95, 97, 97, 99, 101, 101, 104, 104, 107, 109, 109, 110, 112, 113, 119, 122, 127, 131, 132, 137, 138, 144, 146, 351, 351, 355, 374, 375, 478, 479], "highest_polar_longitudinal_frequency_cm-1": 374}, "ground_state": {"method": "r²SCAN+rVV10", "program": "dft", "energy_above_hull_meV_per_atom": 0, "magnetic_order": "none"}, "notes_on_the_results": {"notes": ["The least direct gap is only 1.01 eV in r²SCAN+rVV10, whose gaps are usually too narrow, so the electronic permittivity and the figures that grow with it may be too large. In our tests r²SCAN's ε∞ was 7% above measurement in GaAs, but 29% in Cu₂O, whose band edge has d states.", "Of the 5.70 that the ions add to the mean permittivity, 0.88 comes from the vibration at 104 cm⁻¹ (kinetic energy 60% Te and 36% Ba), 0.67 from that at 92 cm⁻¹ (49% Ba and 45% Te) and 0.48 from that at 82 cm⁻¹ (66% Te and 26% Ba). The lowest vibration that adds 0.1 or more is at 36 cm⁻¹ (59% Ag, 27% Te and 13% Ba), and adds 0.41. The polar vibrations' mean frequency, weighted by what each adds and taken over inverse squares, is 72 cm⁻¹.", "The lowest optical vibration's kinetic energy is 65% Ag and 31% Te, and the highest one's 99% Si.", "The structure's symmetry forbids piezoelectricity."]}, "run_times": {"this_property": ["r²SCAN+rVV10 finite-difference Γ-point phonons with their ground state (38 atoms, 24 k-points): 23 min on 16 vCPUs (Intel Xeon).", "r²SCAN DFPT permittivity and Born charges with their ground state (38 atoms, 24 k-points, 72-point k-mesh for the density and further k-points of its own for the field's response): 28 min on 16 vCPUs (Intel Xeon).", "Together these used 14 vCPU-hours."]}}